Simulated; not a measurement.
{"formula": "SiOF2", "space_group": "Pbcm", "property": "electronic permittivity and Born charges", "method": {"name": "HSE06 perturbation theory, with the ions held, on the structure from r²SCAN+rVV10", "program": "dft", "known_error": "In our tests of HSE06 on 19 crystals without moments, the electronic permittivity was typically 2% from the measured one, and at worst 35% too low."}, "notes": ["The indices and the reflectance, at normal incidence, hold well below the gap and above the vibrations, and the polarisability is by Clausius and Mossotti's relation. A single permittivity is a mean over directions, and the single index and the reflectance follow from the mean electronic permittivity. The principal indices are listed lowest first, and the birefringence is their spread.", "Tensors have x along a and y in the plane of a and b, and a Born tensor is that of the atom at its site's listed position, with a row for each direction of the field. An element's sites are numbered in the structure's order.", "The structure's stability wasn't tested in HSE06.", "The remaining notes are on the crystal's structure and ground state.", "The gap of a halide in r²SCAN+rVV10 is typically 25 to 35% too narrow, by our tests."], "structure": {"cell": {"a": 7.021, "b": 5.553, "c": 5.321}, "sites": [["Si", "4d", 0.2318, 0.1085, 0.25], ["O", "4c", 0.2895, 0.25, 0], ["F", "4d", 0.0097, 0.0616, 0.25], ["F", "4d", 0.3325, 0.8566, 0.25]], "relaxed_in": "r²SCAN+rVV10", "starting_structure": "a calculated one from the Open Quantum Materials Database"}, "values": {"electronic_permittivity": 1.95, "refractive_index": 1.4, "principal_refractive_indices": [1.372, 1.387, 1.429], "birefringence": 0.057, "reflectance_below_the_gap": 0.027, "electronic_polarisability_Å3_per_formula_unit": 2.98, "electronic_permittivity_tensor": [[1.88, 0, 0], [0, 1.92, 0], [0, 0, 2.04]], "born_charges_e": [{"site": "Si", "mean": 3.18, "tensor": [[2.76, -0.07, 0], [0.15, 3.03, 0], [0, 0, 3.75]]}, {"site": "O", "mean": -1.54, "tensor": [[-0.96, 0, 0], [0, -1.29, 0.6], [0, 0.73, -2.37]]}, {"site": "F1", "mean": -0.83, "tensor": [[-1.08, -0.15, 0], [-0.23, -0.69, 0], [0, 0, -0.72]]}, {"site": "F2", "mean": -0.8, "tensor": [[-0.71, 0.23, 0], [0.21, -1.04, 0], [0, 0, -0.66]]}]}, "ground_state": {"method": "r²SCAN+rVV10", "program": "dft", "energy_above_hull_meV_per_atom": 11, "magnetic_order": "none"}, "notes_on_the_results": {"notes": ["The remaining notes are on the crystal's structure and ground state.", "The crystal lies 11 meV per atom above another structure of this formula, one from our own calculations in space group P2_12_12_1."]}, "run_times": {"this_property": ["HSE06 single point (16 atoms, 18 k-points): 14 s on 16 vCPUs (Intel Xeon).", "HSE06 DFPT permittivity and Born charges with their ground state (16 atoms, 18 k-points, further k-points of its own for the field's response): 47 s on 16 vCPUs (Intel Xeon).", "Together these used 16 vCPU-minutes."]}}